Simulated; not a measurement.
{"conductor": "NiSi (MnP type)", "space_group": "Pnma", "grain_boundary": "asymmetric 111° boundary (1 0 1)/(-5 -3 1)", "series": ["Asymmetric high-angle grain boundaries in NiSi (MnP type)"], "method_of_the_energies": "Plane-wave PAW DFT in our DFT code, at 0 K, without vibrations or spin–orbit coupling. The periodic cell has 332 atoms, and two boundaries about 16 Å apart, which an inversion makes alike. r²SCAN relaxed its atoms (to 0.015 eV/Å, on a coarser mesh, and without the program's test for saddles) and its third vector. The energies are single points on a mesh of 16 k-points in the whole zone, in a single layer along the normal, with a Gaussian smearing of 0.15 eV extrapolated to none, and with the search for lower electronic states on. Those in PBEsol and RPBE are on r²SCAN's structures, scaled evenly to each method's own bulk volume. The plane waves fade out smoothly around 480 eV in r²SCAN, 450 eV in PBEsol and 450 eV in RPBE. The boundary's energy is the excess over the perfect crystal, strained as each grain is, on the same k-points in the plane, so that much of their error cancels.", "method_of_the_resistance": "Landauer transmission at zero bias between two semi-infinite perfect crystals, from plane-wave PAW DFT in our DFT code, in r²SCAN, PBEsol and LAK (the meta-GGA of Lebeda, Aschebrock and Kümmel), all on one structure. The junction's potential comes from a slab of 488 atoms, with about 15 Å or more of each crystal, k-points that span 38 Å or more, a Gaussian smearing of 0.1 eV and no search for lower electronic states. Each crystal's potential comes from a bulk run of its own. The plane waves fade out smoothly around 480 eV in r²SCAN, 360 eV in PBEsol and 570 eV in LAK. The conductance per area, G, is averaged over the electrons' energies at 300 K, with the atoms at rest, and is summed over 42 inequivalent k-points in r²SCAN, on a fixed mesh of 10×8. With G₁ and G₂ the perfect crystals' ballistic conductances, the specific resistance is 1/G − (1/G₁ + 1/G₂)/2, a formula that takes the arriving electrons' directions to be randomised. 1 fΩ m² is 10⁻¹⁵ Ω m². The junction is one boundary of the periodic cell, cut midway to the next on each side, and not relaxed again. The program's second, refined self-consistent run was left out.", "structure_found_by": "Learned potentials only proposed the structures. 4 independent searches, and one more from their best, made 7,829 trials on the learned PET-MAD-XS, many with annealing, that varied the grains' slide and the boundary's number of atoms, and exchanged unlike atoms, at the crystal's own composition. The learned PET-MAD ranked the best, and another learned potential annealed the lowest again. r²SCAN relaxed 21 candidates, and this is the lowest that ended soundly, as the relaxation's mesh ranked them. No larger repeat was tried, and the search kept the boundary to a layer about 10 Å thick.", "tests": "These tests began from our usual meshes, which have a single layer of k-points along the normal. We tested one randomly drawn high-angle boundary in each of nine conductors, in r²SCAN. Grains about 1.7 times as thick changed the energy by at most 3%. Outside MoSi2, they changed the resistance by 4% in Cu and by under 2% in the rest. In six, 18 Å of each crystal in place of 11, and a finer sum over k-points, each changed the resistance by under 1%. MoSi2's changed by 7% with a longer slab and by 2% with a finer sum. Searches twice as long, from other seeds, changed the energy by at most 1.9% for eight boundaries in elemental metals and eight in compounds, but two of their resistances by 5 and 9%. For one boundary each in CoAl, RhAl, IrAl, NiSi and NiSi2, 22 Å of each crystal in place of 15 changed the resistance by at most 0.4%, though a crystal's potential had strayed by up to 0.5 eV. On 15 ordered grain boundaries in 11 conductors, 25 Å of each crystal in the slab changed the resistance by at most 0.5%. As a second code, SIESTA with TBtrans repeated 21 of our smaller general boundaries and faults in PBEsol, on the same structures and by the same formula. Of those, 9 had guests, and all were drawn at random. Our DFT code's whole resistance differed from SIESTA's by a median 0.9%, and by at most 19%.", "lab_check": "We found no usable measurement of the resistance of a boundary or fault in such a compound. On elemental metals' clean boundaries this method missed its lab check, as in earlier studies, since real polycrystals resisted up to several times as much. These energies haven't been compared with measurements.", "geometry": {"chosen": "At random, from the boundaries with unlike planes on the two sides that fit a small periodic cell, are turned by over 15° and lie over 10° from a symmetric one. It stands for a general boundary, but isn't a draw from a real film's.", "lower grain": {"plane": "(1 0 1)", "along_x": "[1 -2 -1]"}, "upper grain": {"plane": "(-5 -3 1)", "along_x": "[1 -2 -1]"}, "disorientation_deg": 111, "that_smallest_equivalent_rotation's_axis_from_the_boundary's_normal_deg": 40, "largest_strain_of_either_grain_in_the_plane_percent": 0.95, "r²SCAN_lattice_constants_A": [5.111, 3.345, 5.569]}, "doubts": ["Some of these results are doubtful; see the notes after them."], "energy_J_m2": {"r²SCAN": 1.12, "PBEsol": 1.09, "RPBE": 0.98}, "resistance": {"r²SCAN": {"specific_resistance_fOhm_m2": 1.72, "conductance_per_fOhm_m2": 0.2971, "perfect_crystal's_ballistic_conductance_per_fOhm_m2": {"lower grain": 0.61, "upper grain": 0.602}, "percent_of_channels_reflected": {"lower grain": 51.3, "upper grain": 50.7}, "percent_that_must_reflect_for_want_of_a_channel_at_the_same_wavevector_of_this_cell": {"lower grain": 7.0, "upper grain": 6.0}, "change_in_the_resistance_on_every_other_k_point_percent": 1.2}, "PBEsol": {"specific_resistance_fOhm_m2": 1.65, "conductance_per_fOhm_m2": 0.3055, "perfect_crystal's_ballistic_conductance_per_fOhm_m2": {"lower grain": 0.618, "upper grain": 0.611}, "percent_of_channels_reflected": {"lower grain": 50.6, "upper grain": 50.0}, "percent_that_must_reflect_for_want_of_a_channel_at_the_same_wavevector_of_this_cell": {"lower grain": 7.0, "upper grain": 6.0}, "change_in_the_resistance_on_every_other_k_point_percent": 1.5}, "LAK": {"specific_resistance_fOhm_m2": 1.78, "conductance_per_fOhm_m2": 0.29, "perfect_crystal's_ballistic_conductance_per_fOhm_m2": {"lower grain": 0.604, "upper grain": 0.596}, "percent_of_channels_reflected": {"lower grain": 52.0, "upper grain": 51.3}, "percent_that_must_reflect_for_want_of_a_channel_at_the_same_wavevector_of_this_cell": {"lower grain": 7.0, "upper grain": 6.0}, "change_in_the_resistance_on_every_other_k_point_percent": 0.6}}, "its_range_across_methods_as_percent_of_their_mean": 7.9, "resistivity_that_one_such_boundary_across_a_line_every_10_nm_would_add_uOhm_cm": {"r²SCAN": 17.2, "PBEsol": 16.5, "LAK": 17.8}, "resistance_over_that_of_a_wall_that_scatters_every_electron_at_random": {"r²SCAN": 1.0, "PBEsol": 1.0, "LAK": 1.1}, "copper_by_the_same_methods": {"of": "the mean of six asymmetric high-angle grain boundaries", "specific_resistance_fOhm_m2": {"r²SCAN": 0.185, "PBEsol": 0.184, "LAK": 0.19}, "this_one's_over_that": {"r²SCAN": 9.3, "PBEsol": 9.0, "LAK": 9.4}}, "another_form_of_this_boundary": {"about": "In r²SCAN, the highest form on which one of the searches ended, as the relaxation's mesh ranked them.", "energy_J_m2": 1.12, "specific_resistance_fOhm_m2": 1.74}, "the_boundary": {"about": "In r²SCAN, against the perfect crystal with as many atoms. An atom is disturbed if its dozen or so nearest neighbours lie, as a root mean square, over 0.23 Å from their places on either side, where one of the wrong element counts as missing.", "repeat's_area_A2": 127.0, "excess_volume_A3_per_A2": 0.03, "disturbed_atoms_per_nm2": 48.8, "thickness_of_their_layer_A": 6.2, "change_in_pairs_within_2.52_A_per_nm2": {"Si–Si": 3.2, "Si–Ni": -11.8, "Ni–Ni": 7.1}, "shortest_distances_A": {"Si–Si": {"here": 2.34, "in_the_bulk": 2.65}, "Si–Ni": {"here": 2.17, "in_the_bulk": 2.26}, "Ni–Ni": {"here": 2.4, "in_the_bulk": 2.64}}, "roomiest_hole's_distance_to_its_atoms_A": {"here": 2.11, "in_the_bulk": 1.93}}, "structure": {"repeat_in_the_plane_A": [[10.0937, 0.0, 0.0], [-1.1648, 12.5777, 0.0]], "lower_crystal": {"fills_the_heights_below_A": 0.0, "vectors_A": [[-2.2517, 2.5155, 0.0], [-5.5903, -5.0311, 0.0], [2.5559, 2.2992, 3.7505]], "atoms_A": [["Ni", 1.919, 2.863, -3.012], ["Ni", 3.547, 6.599, -3.072], ["Ni", 4.454, 7.415, -0.738], ["Ni", 2.826, 3.679, -0.678], ["Si", 4.187, 4.903, -4.637], ["Si", 1.909, 5.124, -2.225], ["Si", 2.186, 5.375, 0.886], ["Si", 4.464, 5.154, -1.526]]}, "atoms_between_A": [["Ni", 6.12, 8.92, 0.633], ["Ni", 8.37, 6.37, 0.641], ["Ni", 0.502, 3.883, 0.675], ["Ni", 3.872, 11.4, 0.688], ["Ni", 2.735, 1.356, 0.689], ["Ni", 6.693, 2.657, 0.714], ["Ni", 8.972, 0.143, 0.722], ["Ni", 0.015, 10.19, 0.758], ["Ni", 4.468, 5.166, 0.769], ["Ni", 2.245, 7.668, 0.778], ["Si", 6.681, 0.354, 0.867], ["Si", 7.813, 10.414, 0.874], ["Si", -0.048, 7.884, 0.904], ["Si", 4.409, 2.866, 0.907], ["Si", 2.18, 5.363, 0.957], ["Si", 8.949, 2.411, 1.494], ["Si", 4.485, 7.448, 1.494], ["Si", 6.723, 4.913, 1.496], ["Si", -0.047, 12.449, 1.55], ["Si", 2.259, 9.924, 1.556], ["Si", 7.035, 7.462, 2.111], ["Si", 2.52, 12.494, 2.204], ["Si", 9.272, 4.933, 2.226], ["Si", 1.405, 2.459, 2.244], ["Si", 4.823, 9.969, 2.25], ["Si", 5.914, 1.97, 2.818], ["Si", 7.002, 12.042, 2.839], ["Si", -0.716, 9.458, 2.87], ["Si", 1.485, 6.974, 2.907], ["Ni", 7.067, 9.713, 2.976], ["Si", 3.701, 4.518, 2.978], ["Ni", 9.292, 7.186, 3.005], ["Ni", 3.625, 2.19, 3.014], ["Ni", 4.739, 12.237, 3.021], ["Ni", 5.383, 6.014, 3.041], ["Ni", 9.843, 0.986, 3.051], ["Ni", 7.633, 3.464, 3.057], ["Ni", 0.924, 10.99, 3.093], ["Ni", 3.189, 8.488, 3.114], ["Ni", 1.422, 4.693, 3.121], ["Ni", 8.684, 11.218, 4.254], ["Ni", 7.073, 7.478, 4.331], ["Ni", 5.336, 3.575, 4.422], ["Ni", 7.4, 1.265, 4.448], ["Ni", 2.5, 12.496, 4.458], ["Ni", 9.263, 4.942, 4.491], ["Ni", 4.883, 9.923, 4.519], ["Si", 6.978, 5.154, 4.527], ["Ni", 1.395, 2.479, 4.536], ["Ni", 0.993, 8.542, 4.577], ["Si", 1.359, 0.196, 4.585], ["Ni", 2.963, 6.224, 4.598], ["Si", 2.627, 10.184, 4.655], ["Si", 9.205, 2.637, 4.668], ["Si", 4.767, 7.627, 4.686], ["Si", 3.699, 2.161, 5.25], ["Si", 9.155, 7.283, 5.252], ["Si", 7.205, 9.569, 5.307], ["Si", 4.744, 12.166, 5.312], ["Si", 1.304, 4.683, 5.441], ["Si", 7.258, 12.265, 5.611], ["Si", -0.303, 9.996, 5.762], ["Si", 3.965, 4.61, 6.066], ["Si", 6.218, 2.229, 6.322], ["Si", 6.488, 6.804, 6.386], ["Si", 1.569, 11.843, 6.45], ["Si", 2.061, 7.404, 6.487], ["Si", 8.36, 4.181, 6.547], ["Ni", 6.125, 4.586, 6.619], ["Ni", -0.751, 12.163, 6.695], ["Si", 0.657, 1.812, 6.729], ["Ni", 4.51, 0.648, 6.756], ["Si", 4.215, 9.171, 6.76], ["Ni", 5.895, 10.766, 6.765], ["Ni", 8.495, 1.83, 6.769], ["Ni", 1.986, 9.634, 6.787], ["Ni", -0.209, 5.85, 6.797], ["Ni", 2.436, 3.058, 6.875], ["Ni", 4.322, 6.796, 6.896], ["Ni", 0.029, 8.318, 7.207], ["Ni", 2.222, 5.39, 7.408], ["Ni", 8.193, 10.014, 7.454], ["Si", 8.256, 7.391, 7.805], ["Ni", 6.2, 8.533, 7.882], ["Si", 7.215, 12.324, 7.981], ["Ni", 4.754, 2.68, 8.103], ["Si", 2.815, 1.178, 8.177], ["Si", 0.209, 10.545, 8.204], ["Si", 4.648, 12.035, 8.208], ["Ni", 2.442, 11.363, 8.499], ["Ni", 8.001, 5.216, 8.582], ["Si", 5.585, 4.732, 8.753], ["Ni", 6.945, 1.368, 8.8], ["Si", 8.68, 2.971, 8.818], ["Si", 0.301, 5.123, 8.837], ["Ni", 1.569, 7.183, 8.863], ["Si", 3.025, 3.916, 9.01], ["Ni", 0.901, 2.908, 9.148], ["Ni", 4.672, 9.979, 9.196], ["Si", 2.448, 9.223, 9.316], ["Si", 7.044, 9.835, 9.524], ["Ni", 8.649, 11.566, 9.529], ["Ni", 3.835, 5.927, 9.605], ["Si", 5.372, 7.522, 9.623], ["Si", -0.139, 8.417, 9.692], ["Ni", 7.703, 7.585, 9.944], ["Si", 0.717, 0.924, 10.223], ["Ni", 2.966, 1.94, 10.23], ["Si", 5.256, 1.868, 10.252], ["Ni", 6.91, 3.572, 10.282], ["Ni", 0.796, 10.538, 10.386], ["Si", 8.22, 0.413, 10.466], ["Si", 2.486, 12.332, 10.494], ["Ni", 4.799, 12.221, 10.612], ["Ni", -0.121, 6.385, 10.781], ["Si", 7.719, 5.579, 10.922], ["Ni", 3.728, 8.183, 10.999], ["Si", 2.144, 6.407, 11.021], ["Ni", 9.163, 2.41, 11.073], ["Si", 0.674, 4.164, 11.114], ["Si", 5.182, 5.003, 11.244], ["Ni", 2.943, 4.212, 11.425], ["Ni", 6.93, 10.983, 11.527], ["Si", 4.698, 10.175, 11.593], ["Si", -0.876, 10.963, 11.808], ["Si", 7.703, 8.81, 11.849], ["Ni", 6.095, 7.032, 11.869], ["Ni", 1.993, 0.127, 11.95], ["Si", 2.14, 9.612, 11.988], ["Ni", -0.1, 8.752, 12.115], ["Ni", 5.16, 2.993, 12.282], ["Si", 7.455, 2.921, 12.503], ["Si", 2.906, 2.196, 12.507], ["Ni", 9.061, 4.679, 12.545], ["Si", 5.894, 0.789, 12.617], ["Ni", 3.117, 11.605, 12.64], ["Si", 0.343, 1.54, 12.754], ["Ni", 8.182, 0.713, 12.858], ["Ni", 2.115, 7.581, 13.008], ["Si", -0.12, 6.726, 13.132], ["Si", 4.394, 7.538, 13.261], ["Ni", 6.026, 9.27, 13.297], ["Ni", 1.256, 3.591, 13.355], ["Si", 2.872, 5.379, 13.38], ["Si", 7.425, 6.111, 13.504], ["Ni", 5.164, 5.321, 13.611], ["Ni", -0.872, 12.1, 13.797], ["Si", 6.971, 11.283, 13.904], ["Ni", 8.335, 8.143, 14.07], ["Si", 1.43, 12.06, 14.097], ["Ni", 4.234, 1.262, 14.1], ["Si", -0.116, 9.885, 14.121], ["Si", 4.428, 10.682, 14.258], ["Ni", 2.17, 9.862, 14.374], ["Ni", 7.382, 4.097, 14.505], ["Si", 5.139, 3.306, 14.651], ["Si", 9.664, 4.077, 14.779], ["Ni", 1.195, 5.832, 14.803], ["Si", 8.125, 1.888, 14.836], ["Ni", 6.505, 0.128, 14.853], ["Si", 2.577, 2.685, 15.016], ["Ni", 0.319, 1.851, 15.102], ["Ni", 4.377, 8.676, 15.276], ["Si", 2.138, 7.846, 15.412], ["Si", 6.667, 8.626, 15.528], ["Ni", 8.3, 10.374, 15.555], ["Ni", 3.5, 4.722, 15.595], ["Si", 5.132, 6.47, 15.622]], "upper_crystal": {"fills_the_heights_above_A": 15.681, "vectors_A": [[10.0937, 0.0, 0.0], [-1.1648, 12.5777, 0.0], [-3.0034, 4.5667, 0.7481]], "atoms_A": [["Ni", 2.577, 2.979, 17.369], ["Ni", 4.21, 1.258, 14.063], ["Ni", 5.136, 2.983, 12.285], ["Ni", 3.503, 4.704, 15.591], ["Si", 4.83, 0.622, 16.282], ["Si", 2.576, 2.677, 14.998], ["Si", 2.883, 5.34, 13.372], ["Si", 5.137, 3.285, 14.656]]}}, "notes_on_the_results": {"doubts": ["In r²SCAN, PBEsol and LAK: a crystal's potential in the slab strays from its bulk's by over 0.15 eV somewhere, so the slab may be too short."]}, "run_times": ["r²SCAN relaxation of the bulk, in our DFT code (8 atoms): 39 s on 16 vCPUs (AMD EPYC).", "r²SCAN relaxation of the two strained crystals, in our DFT code (8 atoms): 27 s on one H200.", "search for the boundary's low forms, on the learned potentials PET-MAD-XS and PET-MAD, 5 runs: 7,951 to 7,999 s each on 32 vCPUs (AMD EPYC, Intel Xeon).", "anneals by molecular dynamics, and relaxations with a learned potential, and not DFT, 3 runs (320 to 344 atoms): 590 to 781 s each on one shared H100.", "r²SCAN relaxation of a form of the boundary, in our DFT code, 21 runs (320 to 344 atoms): 13 to 24 s each on one H100.", "r²SCAN single points of the grains' perfect crystals, in our DFT code, 2 runs (8 atoms): 9 to 28 s each on one H100.", "r²SCAN single point of the bicrystal, in our DFT code, 2 runs (332 to 344 atoms): 93 to 94 s each on one H100.", "PBEsol relaxation of the bulk, in our DFT code (8 atoms): 23 s on 16 vCPUs (AMD EPYC).", "PBEsol single point of the bicrystal, in our DFT code (332 atoms): 59 s on one H100.", "PBEsol single points of the grains' perfect crystals, in our DFT code (8 atoms): 16 s on one H100.", "RPBE relaxation of the bulk, in our DFT code (8 atoms): 23 s on 16 vCPUs (AMD EPYC).", "RPBE single point of the bicrystal, in our DFT code (332 atoms): 55 s on one H100.", "RPBE single points of the grains' perfect crystals, in our DFT code (8 atoms): 13 s on one H100.", "r²SCAN transmission in our DFT code, 2 runs (488 to 494 atoms): 267 to 273 s each on one H100.", "PBEsol transmission in our DFT code (488 atoms): 251 s on one H100.", "LAK transmission in our DFT code (488 atoms): 525 s on one H100."]}